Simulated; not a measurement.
{"series": "on hydroxylated monoclinic ZrO₂(-111), with 4.5 bridging OH per nm²: Zr(OtBu)₄ loses one OtBu after another, the first as it arrives from the gas", "what_changes": "the number of ligands already lost", "about": "These values are gathered from the members' own records, and the series may have further members that aren't given here. A pair of members is compared in the methods that have both. The methods disagree on it if two put it in opposite orders, each by more than any stated margin, and it's otherwise too close to tell if one is within that margin. Signs are counted likewise. A percentage is null where the mean size is within the margin. Agreement between methods doesn't show that they're right.", "quantities": [{"quantity": "the reaction energy, in eV", "methods_and_checks": ["Plane-wave PAW DFT on slabs in VASP 6.6.1, with no zero-point terms. A learned potential proposed the structures, r²SCAN+rVV10 converged them, and any other method is a single point on those. This sort of step missed our check against measurements. Against 4 measured apparent activation energies, of silanes with silica's OH and of water with Al–CH₃, with zero-point terms added, r²SCAN+rVV10 was off by 0.27 eV on average (31% of their mean size), and too low in 2. On the same structures the error was 0.26 eV (30%) in HSE06-D3(BJ), 0.28 eV (33%) in rev-vdW-DF2, 0.48 eV (56%) in RPBE. Of 5 differences over 0.3 eV between those cases, r²SCAN+rVV10 had the right sign in 3, and was off by 0.45 eV (55%) on average. One reference was measured in supercritical CO₂, and one is our slope through two measured rates. No barrier of a metal precursor, or on a nitride, was checked. As a rough test of energies, one molecule's ligand exchanges in r²SCAN+rVV10 released this share of a whole cycle's measured heat, which includes the film's condensation: 72% for Al₂O₃. These checks, and any counts of repeated searches, are from calculations in our DFT code, another code. On our DFT code's structures for 81 cases, VASP's barriers and energies differed from that code's by a mean 0.016 eV in r²SCAN+rVV10 (1.4% of their mean size), by 0.009 eV or less in HSE06-D3(BJ) and RPBE (under 1%), and by 0.031 eV in rev-vdW-DF2 (3%). In the 38 quickest of 64 cases that were repeated whole, r²SCAN+rVV10's values differed by a median 0.013 eV (1%). But three of those searches ended with another path or site, and had values up to fourfold, or 1.5 eV, apart. RPBE has no dispersion term, so can put a state that dispersion binds, as it does a large adsorbed molecule, far too high. The methods' agreement is therefore also counted without it."], "members": [{"member": "0", "note": "Its own record lists a doubt. Its largest rise ends at a product far above its lowest.", "r²SCAN+rVV10": -2.41, "HSE06-D3(BJ)": -2.7, "rev-vdW-DF2": -1.97, "RPBE": 0.44}, {"member": "1", "note": "Its own record lists a doubt. Its step draws two distant sites together, and its energies may be far lower at a closer pair.", "r²SCAN+rVV10": 1.88, "HSE06-D3(BJ)": 1.8, "rev-vdW-DF2": 1.67, "RPBE": 0.17}], "agreement": {"margin": 0.03, "all methods but RPBE": {"on_each_member's_sign": {"agree": 2, "disagree": 0}, "on_each_pair's_order": {"agree": 1, "disagree": 0}}, "all methods": {"on_each_member's_sign": {"agree": 1, "disagree": 1}, "on_each_pair's_order": {"agree": 0, "disagree": 1}}, "HSE06-D3(BJ) against r²SCAN+rVV10": {"on_each_member's_sign": {"agree": 2, "disagree": 0}, "on_each_pair's_order": {"agree": 1, "disagree": 0}, "mean_difference": -0.185, "mean_absolute_difference_as_percent_of_the_mean_size": 8.6, "mean_absolute_difference_in_changes_between_members_as_percent_of_their_mean_size": 4.9}, "rev-vdW-DF2 against r²SCAN+rVV10": {"on_each_member's_sign": {"agree": 2, "disagree": 0}, "on_each_pair's_order": {"agree": 1, "disagree": 0}, "mean_difference": 0.115, "mean_absolute_difference_as_percent_of_the_mean_size": 15.2, "mean_absolute_difference_in_changes_between_members_as_percent_of_their_mean_size": 15.2}, "RPBE against r²SCAN+rVV10": {"on_each_member's_sign": {"agree": 1, "disagree": 1}, "on_each_pair's_order": {"agree": 0, "disagree": 1}, "mean_difference": 0.57, "mean_absolute_difference_as_percent_of_the_mean_size": 106.3, "mean_absolute_difference_in_changes_between_members_as_percent_of_their_mean_size": 106.3}}}]}